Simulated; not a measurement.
{"formula": "CsB3O5", "space_group": "P2_12_12_1", "property": "relaxed structure and ground state", "method": {"name": "r²SCANh", "program": "dft", "in_general": "The crystal is relaxed with density functional theory in a plane-wave PAW code, using r²SCANh, a hybrid of r²SCAN with a tenth of exact exchange, with spin. DFT starts from a learned potential's guess (PET-MAD or PET-OMat) where that lies near the starting structure, and from the starting structure too where the guess goes far. A few collinear magnetic orders are tried wherever a moment survives, and the relaxation keeps the starting symmetry unless such an order lowers it. All this is at 0 K, for perfectly ordered crystals, without zero-point energy, spin–orbit coupling, a Hubbard U or long-range dispersion forces. Here r²SCAN relaxes each crystal first and searches its magnetic orders. r²SCANh then relaxes it again on a coarser k-mesh, and its energy is corrected to the usual mesh by the change that r²SCAN shows between the two. That leaves an error of about 2 meV per atom in an insulator, and up to 20 in a metal. Where both functionals give a crystal no moments and a gap of over 0.15 eV, and r²SCAN shows that the coarser mesh displaces its structure, that is corrected in the same way."}, "structure": {"cell": {"a": 6.026, "b": 8.463, "c": 9.604}, "sites": [["Cs", "4a", 0.0068, 0.2357, 0.1326], ["B", "4a", 0.0307, 0.9257, 0.8037], ["B", "4a", 0.0703, 0.1473, 0.6444], ["B", "4a", 0.2373, 0.6274, 0.0328], ["O", "4a", 0.0449, 0.7699, 0.7746], ["O", "4a", 0.0904, 0.5621, 0.9435], ["O", "4a", 0.1273, 0.4803, 0.6026], ["O", "4a", 0.1679, 0.0302, 0.7383], ["O", "4a", 0.2493, 0.2161, 0.5607]], "relaxed_in": "r²SCANh", "starting_structure": "a measured one from the Crystallography Open Database", "before_relaxation": {"space_group": "P2_12_12_1", "cell": {"a": 6.213, "b": 8.521, "c": 9.17}, "sites": [["Cs", "4a", 0.0196, 0.2412, 0.1293], ["B", "4a", 0.0288, 0.9247, 0.8051], ["B", "4a", 0.0755, 0.149, 0.6477], ["B", "4a", 0.2342, 0.629, 0.0306], ["O", "4a", 0.0376, 0.772, 0.7672], ["O", "4a", 0.0857, 0.5656, 0.9435], ["O", "4a", 0.127, 0.4786, 0.5974], ["O", "4a", 0.1679, 0.0306, 0.7449], ["O", "4a", 0.248, 0.2147, 0.5589]]}}, "values": {"volume_Å3_per_atom": 13.6, "density_g_per_cm3": 3.33, "formation_energy_eV_per_atom": -2.612, "band_gap_eV": 7.0, "least_direct_gap_eV": 7.03, "magnetic_order": "none"}, "measured": ["Measured at an unlisted temperature: a = 6.213 Å, b = 8.521 Å and c = 9.170 Å (Krogh-Moe, Acta Crystallographica B, 1974; COD 2105428). The relaxed volume is 0.9% larger. In the measured cell, the relaxed fractional coordinates put every atom within 0.10 Å of its measured place."], "notes_on_the_results": {"notes": ["Relaxed CsB₃O₅: space group P2_12_12_1, 36 atoms in the primitive cell, 13.60 Å³ per atom, 3.33 g/cm³", "Neighbours: Cs has 11 O at 3.03 to 3.93 Å [3 more O at 4.15 to 4.28 Å]. B1 and B3 have 3 O at 1.35 to 1.40 Å. B2 has 4 O (1 at 1.46 and 3 at 1.47 Å). O1 has 2 B at 1.35 and 1.47 Å (123° apart) and 2 Cs at 3.03 and 3.59 Å. O2 has 2 B at 1.35 and 1.47 Å (126° apart) and 2 Cs at 3.34 and 3.63 Å. O3 has 2 B at 1.39 and 1.40 Å (120° apart) and 3 Cs (1 at 3.23, 1 at 3.27 and 1 at 3.88 Å). O4 has 2 B at 1.36 and 1.46 Å (119° apart) and 2 Cs at 3.10 and 3.15 Å. O5 has 2 B at 1.35 and 1.47 Å (123° apart) and 1 Cs at 3.35 Å. The shortest Cs–B distance is 3.51 Å and Cs–Cs 3.95 Å.", "Formation energy: −2.612 eV per atom, from bcc Cs (space group Im-3m), α-rhombohedral B (space group R-3m) and O₂ molecules.", "Magnetism: no moments.", "r²SCAN had relaxed the crystal to 13.67 Å³ per atom.", "Band gap (r²SCANh): 7.00 eV, indirect, from a point near k = (0, 0.23, 0) to Γ. At their nearest, the two edges' k-points lie 0.17 Å⁻¹ apart. The least direct gap is 7.03 eV, at Γ. On this structure r²SCAN's gap is 6.14 eV, and its least direct gap is 6.16 eV. Here k is in the reciprocal axes of the conventional cell."]}, "run_times": {"this_calculation": ["The learned potential PET-MAD, first guess at the structure, which DFT may not use (36 atoms): 16 s on 4 vCPUs (Intel Xeon).", "r²SCAN single point, 3 runs (36 atoms): from 10 s to 18 s (both of those: 72 k-points) on 16 vCPUs (AMD EPYC), summing to 43 s.", "r²SCAN single point (36 atoms, 8 k-points): 7 s on 4 vCPUs (AMD EPYC).", "r²SCAN relaxation (36 atoms, 24 k-points, 9 steps): 35 s on 16 vCPUs (Intel Xeon).", "r²SCANh relaxation (36 atoms, 8 k-points, 5 steps): 39 s on 16 vCPUs (AMD EPYC).", "r²SCAN single point with band energies, 2 runs (36 atoms, 24 k-points): 10 s (bands at 11 k-points) and 16 s (bands at 58 k-points) on 16 vCPUs (AMD EPYC).", "r²SCANh single point with band energies (36 atoms, 12 k-points, bands at 1 k-point): 26 s on 16 vCPUs (AMD EPYC).", "Together these used 47 vCPU-minutes."]}}